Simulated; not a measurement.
{"formula": "AuNpO2(TeO3)2", "space_group": "C2/m", "property": "band gap", "method": {"name": "HSE06, without phonons or spin–orbit coupling, but for the values that name the coupling", "program": "dft", "known_error": "In our three tests on gaps that end in an empty f level, HSE06 without spin–orbit coupling lay 0 to 1.1 eV above the measured optical gap."}, "notes": ["HSE06's band edges were sought on its k-mesh, at points where the ground state's bands lie at or near their edges, and where its own levels pointed to a narrower gap. So a place that symmetry doesn't fix is usually taken from those bands, and is only rough.", "The change that spin–orbit coupling makes to the gap is from HSE06 made self-consistent with it.", "Coordinates of k are in the reciprocal axes of the conventional cell.", "The remaining notes are on the crystal's structure and ground state.", "The ground state's two gaps alone don't show whether spin–orbit coupling has inverted the bands."], "values": {"band_gap_eV": 1.53, "gap_type": "indirect, but nearly direct", "valence_top_at": "zone-boundary point k = (0.5, 0.5, −0.5)", "conduction_bottom_at": "near k = (0.45, 0, −0.11)", "least_direct_gap_eV": 1.55, "least_direct_gap_at": "zone-boundary point k = (0.5, 0.5, −0.5)", "band_gap_with_spin_orbit_eV": 1.08, "gap_type_with_spin_orbit": "direct, or nearly so", "least_direct_gap_with_spin_orbit_eV": 1.08}, "structure": {"cell": {"a": 11.865, "b": 5.707, "c": 5.989, "beta": 111.23}, "sites": [["Au", "2a", 0, 0, 0], ["Np", "2d", 0, 0.5, 0.5], ["Te", "4i", 0.2314, 0, 0.7479], ["O", "4i", 0.1705, 0, 0.996], ["O", "4i", 0.4659, 0, 0.1879], ["O", "8j", 0.1363, 0.2355, 0.5448]], "relaxed_in": "r²SCAN+rVV10", "starting_structure": "a calculated one from the Alexandria database"}, "ground_state": {"method": "r²SCAN+rVV10", "program": "dft", "energy_above_hull_meV_per_atom": 151, "band_gap_eV": 0.37, "band_gap_with_spin_orbit_eV": 0.22, "magnetic_order": "none"}, "run_times": {"this_property": ["HSE06 single point with band energies, 2 runs (12 atoms, bands at 5 k-points): 2.1 min (48 k-points) and 3.5 min (100 k-points) on 16 vCPUs (Intel Xeon).", "HSE06+SOC single point with band energies (12 atoms, 48 k-points, bands at 3 k-points): 16 min on 16 vCPUs (Intel Xeon).", "Together these used 5.7 vCPU-hours."]}}